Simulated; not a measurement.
{"formula": "HoP5", "space_group": "P2_1/m", "property": "large polarons", "method": {"name": "r²SCAN, by Fröhlich's model and Feynman's solution of it, from the band masses, the Born charges and the vibrations at Γ", "program": "our DFT code", "known_error": "In our tests on six simple semiconductors and halides, the electrons' coupling lay within 20% of the value that follows from measurements in five (listed by Devreese, arXiv:cond-mat/0004497) and was half of it in CuCl (whose measured phonon we took from memory), and holes, edges of d or f bands and compounds of Pb, Bi or Po weren't tested; none of those tests used our PAW files with 4f in the core."}, "notes": ["With 4f held in the core, the band edges are those of the other electrons, and the real crystal may have a 4f level between them.", "Masses are in electron masses, at the polar phonons' energy from each band edge, and α is the Fröhlich coupling. The model leaves out short-range forces, which can trap a carrier whatever its α.", "Here k is in the reciprocal vectors of the cell that is given.", "The remaining notes are on the crystal's structure and ground state.", "Ho is calculated as trivalent, with its 4f electrons held in the core, so their moment and levels are left out. Its PAW file is pslibrary's, regenerated with an added f projector that was set by agreement with VASP."], "caution": "Some of these results are doubtful; see the notes after them.", "structure": {"cell": {"a": 4.945, "b": 9.382, "c": 5.342, "beta": 102.37}, "sites": [["Ho", "2e", 0.0028, 0.25, 0.3474], ["P", "2e", 0.278, 0.25, 0.893], ["P", "4f", 0.2866, 0.5289, 0.4037], ["P", "4f", 0.3842, 0.5924, 0.0445]], "relaxed_in": "r²SCAN", "starting_structure": "a calculated one from the Materials Project"}, "values": {"electron_frohlich_coupling": 0.216, "electron_polaron_binding_meV": 5.3, "electron_polaron_mass_m_e": 0.52, "hole_frohlich_coupling": 0.238, "hole_polaron_binding_meV": 5.8, "hole_polaron_mass_m_e": 0.68, "mean_longitudinal_polar_phonon_meV": 24}, "ground_state": {"method": "r²SCAN", "program": "our DFT code", "energy_above_hull_meV_per_atom": 0, "magnetic_order_without_4f_moments": "none"}, "notes_on_the_results": {"notes": ["ε∞ is 11.62 and ε₀ is 13.6, and 1/ε∞ − 1/ε₀, as a mean over directions, is 0.0122. The longitudinal polar modes that screen most lie between 16 and 53 meV. One mean stands for them only roughly.", "Electrons, at a point near k = (0, 0.08, 0.5): the conductivity mass is 0.50, and α uses ⟨√m⟩² = 0.55. Summed over the polar modes, α is 0.22, and with a mean phonon of 25 meV the length √(ħ/2mω) is 16.8 Å. The polaron is bound by 5.3 meV, and its mass is 0.52. With the band's anisotropy, the coupling is taken to add to the polaron's mass as α = 0.25 would in a round band. By direction and band, the masses run from about 0.33 to 1.5 or more, so one mass stands for them only roughly.", "Holes, at the zone-boundary point k = (0.5, 0, 0): the conductivity mass is 0.65, and α uses ⟨√m⟩² = 0.68. Summed over the polar modes, α is 0.24, and with a mean phonon of 24 meV the length √(ħ/2mω) is 15.2 Å. The polaron is bound by 5.8 meV, and its mass is 0.68. With the band's anisotropy, the coupling is taken to add to the polaron's mass as α = 0.26 would in a round band.", "With so narrow a calculated gap, ε∞ and a light band's mass can be far off, and the polarons' values with them.", "The remaining notes are on the crystal's structure and ground state.", "In r²SCAN, a gap as narrow as this crystal's is often half the real one, or less."]}, "run_times": {"this_property": ["Our DFT code, r²SCAN DFPT Γ-point phonons, permittivity and Born charges with their ground state (12 atoms, 108 k-points, 192-point k-mesh for the field's response in a reduced basis, 1,320-point k-mesh for the sum of the electric susceptibility): 5.3 min on 16 vCPUs (AMD EPYC).", "Our DFT code, r²SCAN single point with band energies, 2 runs (12 atoms, 108 k-points): 10 s (bands at 105 k-points) and 13 s (bands at 197 k-points) on 16 vCPUs (AMD EPYC).", "Our DFT code, r²SCAN single point with band energies (12 atoms, 108 k-points, bands at 1 k-point): 14 s on 4 vCPUs (AMD EPYC).", "Together these used 92 vCPU-minutes."]}}